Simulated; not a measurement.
{"formula": "Cs3Pb2CeS6", "space_group": "C2/m", "property": "relaxed structure and formation energy", "method": {"name": "r²SCAN+rVV10", "program": "dft", "known_error": "On compounds with a large volume per atom in our tests, it missed measured formation enthalpies by 0.06 eV per atom and volumes by 1.7% on average. Its competing phases and elements may have used any of our builds. Put on one zero, their energies agreed within 0.13 meV per atom in nine of ten, but about one magnetic run in fifty ended in another state."}, "notes": ["A learned potential took the relaxation's first steps, and DFT finished it. No distortion of lower symmetry was looked for, except any that an order of spins or orbitals brings, so the crystal may be unstable against one.", "The values with spin–orbit coupling rest on a further run, with no atom moved. All the others leave it out. In our tests on four compounds of Pb, formation energies lay 0.12 eV per atom below measured enthalpies on average without the coupling, and 0.03 below with it.", "The hull is built from a list of measured and predicted phases of these elements, in the same method. Most of those were relaxed by a learned potential and then loosely by DFT, which in a few left the potential's cell as it was.", "Without spin–orbit coupling, which lowers free atoms of Tl, Pb, Bi and Po, the cohesive energy is too high.", "The states at the Fermi level are averaged over about 0.1 eV.", "A label such as Cs1 counts that element's sites, in the structure's order.", "The formation energy is relative to bcc Cs, fcc Pb, fcc Ce and orthorhombic S₈.", "Our list of phases has no other structure of this formula, so none was compared.", "r²SCAN leaves the 4f electron of trivalent Ce at the Fermi level, which can make an insulator a metal. A partly filled 4f shell has several states in r²SCAN, and a calculation can end in one that is up to 0.1 eV per atom above the lowest."], "structure": {"cell": {"a": 7.291, "b": 12.61, "c": 8.344, "beta": 106.77}, "sites": [["Cs", "2a", 0, 0, 0], ["Cs", "4g", 0, 0.3256, 0], ["Pb", "4h", 0, 0.1658, 0.5], ["Ce", "2d", 0, 0.5, 0.5], ["S", "4i", 0.2489, 0, 0.6919], ["S", "8j", 0.2203, 0.3421, 0.688]], "relaxed_in": "r²SCAN+rVV10", "before_relaxation": {"source": "a calculated one from the Alexandria database", "space_group": "C2/m", "cell": {"a": 7.412, "b": 12.824, "c": 8.397, "beta": 106.97}, "sites": [["Cs", "2a", 0, 0, 0], ["Cs", "4g", 0, 0.3265, 0], ["Pb", "4h", 0, 0.1659, 0.5], ["Ce", "2d", 0, 0.5, 0.5], ["S", "4i", 0.2504, 0, 0.6905], ["S", "8j", 0.2192, 0.3431, 0.6874]]}}, "values": {"formation_energy_eV_per_atom": -1.298, "energy_above_hull_meV_per_atom": 45, "cohesive_energy_eV_per_atom": 3.91, "band_gap_eV": 0.0, "states_at_fermi_level_per_eV_per_atom": 0.54, "unenhanced_sommerfeld_coefficient_mJ_per_K2_per_mol_of_atoms": 1.28, "density_g_per_cm3": 5.18, "volume_Å3_per_atom": 30.6, "magnetic_order": "none", "formation_energy_with_spin_orbit_eV_per_atom": -1.259, "band_gap_with_spin_orbit_eV": 0.0, "states_at_fermi_level_with_spin_orbit_per_eV_per_atom": 0.54, "dimensions_of_bonding": 3, "is_polar": false, "nearest_neighbours_Å": {"Ce–S": 2.75, "Pb–S": 2.91, "Cs–S": 3.44}, "neighbours": {"Cs1": "6 S (4 at 3.44 and 2 at 3.55 Å)", "Cs2": "6 S (2 at 3.44, 2 at 3.48 and 2 at 3.51 Å)", "Pb": "6 S (2 at 2.91 and 4 at 2.92 Å) [PbS₆ octahedron, angles 81 to 96°]", "Ce": "6 S (4 at 2.75 and 2 at 2.76 Å) [CeS₆ octahedron]", "S1": "1 Ce at 2.76 Å, 2 Pb at 2.92 Å and 3 Cs (2 at 3.48 and 1 at 3.55 Å)", "S2": "1 Ce at 2.75 Å, 2 Pb at 2.91 and 2.92 Å and 3 Cs (2 at 3.44 and 1 at 3.51 Å)"}, "lowest_mixture_of_other_formulas": [{"formula": "Cs3PbCe2S6", "space_group": "C2/m", "share_of_atoms": 0.5, "formation_energy_eV_per_atom": -1.763, "structure_is_from": "Alexandria"}, {"formula": "PbS", "space_group": "Fm-3m", "share_of_atoms": 0.208, "formation_energy_eV_per_atom": -0.671, "structure_is_from": "the Materials Project"}, {"formula": "Cs4PbS4", "space_group": "P2_1/c", "share_of_atoms": 0.188, "formation_energy_eV_per_atom": -1.145, "structure_is_by_analogy": true}, {"formula": "Cs2S3", "space_group": "Cmc2_1", "share_of_atoms": 0.104, "formation_energy_eV_per_atom": -1.021, "structure_is_from": "the Materials Project"}], "energy_above_that_mixture_meV_per_atom": 45}, "notes_on_the_results": {"notes": ["Through its 6 S, Pb shares edges with 3 Pb and 3 Ce. Through its 6 S, Ce shares edges with 6 Pb. That count leaves out Cs.", "No lower state came from starting with parallel or opposed spins.", "Its Fermi level lies about 0.2 eV below a gap of about 0.7 eV, with 1 hole between them for every 12 atoms."]}, "run_times": {"relaxation_and_ground_state": ["The learned potential PET-MAD, first guess at the structure, which DFT may not use (12 atoms): 11 s on 4 vCPUs (AMD EPYC).", "r²SCAN+rVV10 single point (12 atoms, 3×3×3 k-mesh, spin-polarised): 29 s on 4 vCPUs (Intel Xeon).", "r²SCAN+rVV10 single point, 13 runs: from 6 s (12 atoms, 100 k-points, light settings) to 43 s (24 atoms, 64 k-points, spin-polarised, light settings) on 16 vCPUs, summing to 3.9 min.", "r²SCAN+rVV10 relaxation (12 atoms, 100 k-points, 5 steps): 8 s on 16 vCPUs (AMD EPYC).", "r²SCAN+rVV10 single point with band energies (12 atoms, 160 k-points, bands at 196 k-points): 22 s on 16 vCPUs (Intel Xeon).", "r²SCAN+rVV10 single point with density of states (12 atoms, 48 k-points, 384-point k-mesh for the density of states): 14 s on 16 vCPUs (Intel Xeon).", "r²SCAN+rVV10+SOC single point with density of states (12 atoms, 48 k-points, 384-point k-mesh for the density of states): 51 s on 16 vCPUs (Intel Xeon).", "Together these used 91 vCPU-minutes."]}}